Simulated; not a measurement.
{"title": "Selective deposition: H₂ [hydrogen] on what MoF₆ [molybdenum hexafluoride] leaves on methylated amorphous SiO₂ (a model of SiOCH), with 2.8 Si–CH₃ and 1.4 OH per nm²", "notation": "A star marks what is bound to the surface. Where an atom is called the face's, it may be the fragment's.", "series": [{"series": "Selective deposition: H₂ [hydrogen] on what MoF₆ [molybdenum hexafluoride] leaves on each surface", "what_changes": "the surface"}, {"series": "Selective deposition: H₂ [hydrogen] on what each precursor leaves on methylated amorphous SiO₂ (a model of SiOCH), with 2.8 Si–CH₃ and 1.4 OH per nm²", "what_changes": "the precursor"}, {"series": "Selective deposition: each co-reactant on what MoF₆ [molybdenum hexafluoride] leaves on methylated amorphous SiO₂ (a model of SiOCH), with 2.8 Si–CH₃ and 1.4 OH per nm²", "what_changes": "the co-reactant"}], "method": {"slab": "The slab was cut from a glass that the learned potential PET-MAD-S 1.6 quenched from the melt, and that r²SCAN+rVV10 relaxed to zero stress. Its lower part is held, and the cut bonds there are capped with H or OH. That potential chose which silanols to condense, and CH₃ then took the place of four of the six OH that were left. One OH lies in the open, and the other is sheltered, on a Si that also bears a CH₃. r²SCAN+rVV10 relaxed that, and found none of a learned potential's annealed forms lower. It carries the product of the fastest first reaction that was found, O–H* + MoF₆ → O–MoF₅* + HF. For this record DFT relaxed all but the 34 held atoms of the slab's 114 (MoSi₂₉C₄H₁₉O₅₆F₅), in a periodic cell of 12.05 by 12.04 Å at 91° (1.45 nm²) that is 27.5 Å high.", "dft": "Plane-wave PAW DFT, with a cutoff of 570 eV (around which the plane waves fade out), the Γ point alone, Gaussian smearing of 0.01 eV and a dipole correction. Each gas is one molecule in a box, at the same cutoff. Structures were converged on r²SCAN+rVV10's own forces, to 0.03 eV/Å unless a doubt says otherwise, by our optimiser, in which a learned potential only chooses the next point. Each energy is then a single point with a search for lower electronic states, magnetic ones included. The values in HSE06-D3(BJ), optB88-vdW, rev-vdW-DF2 and ωB97M-V are such single points on r²SCAN+rVV10's structures, and not those methods' own minima or saddles.", "search_for_poses": "The bound state is the lowest unreacted one that the searches for reactions met, so only places near the reacting sites were tried.", "search_for_reactions": "The sorts of reaction were chosen by rule, from the molecule's groups and the face's sites. Each was searched with the potential PET-MAD (PET-MAD-S 1.6, learned from r²SCAN without spin), with D3(BJ) added, from many docked starts at a few sites of each kind, by climbing from half-made bonds and by driving them. A second search with a learned potential proposed further paths. DFT followed the likeliest paths of the likeliest sorts, going by their tops and by how firmly their products are held. A product is its own path's, and a lower one may lie at another site. A saddle has a negative curvature in DFT, and was followed down on both sides. No barrier was searched for between the gas, the bound state and a path's own start. A lower path, or another reaction altogether, may exist.", "warnings": "The optimiser's points go through the program's interface for dynamics, which can warn of a trajectory's energy whenever the search jumps to an unrelated structure. A real change of electronic state at a given structure shows against its single point, and is then listed as a doubt.", "states": "All of these are r²SCAN+rVV10's, unless a key names another method. An atom's number is its place in the cell, and a bonded neighbour is any atom within about 1.3 times the sum of the covalent radii, which at a saddle can be a mere contact. Energies count from the surface before the step, with any arriving gas far away. An imaginary wavenumber is from DFT's curvature along a direction that the optimiser's model gave, so its size is a lower limit. A slab's gap and edges are those of the whole thin slab at its k-points, surface states and underside included, so they aren't the material's own. Where a molecule has no bound empty level, its LUMO is a state of its box. The dipole is the whole cell's, and is positive where its positive end is on top. Lists of vibrations hold the other atoms still, and so can give a smaller imaginary one. Positions are those of the molecule and the atoms that hold it, with the vacuum along +z."}, "known_errors": ["This method's transition states missed our check against measurements: r²SCAN+rVV10 put 18 of 19, mostly of small molecules on silicon and metals, lower against the gas than experiments do, and was off by 0.38 eV on average (76% of their mean size, or 3.7 decades in a rate at 250 °C), and rev-vdW-DF2 by 0.30 eV (59%). A second check judged r²SCAN+rVV10's mean errors by pass marks that we fixed beforehand. Its measurements are mostly of small molecules, and its desorptions mostly of weakly bound ones, near 200 K. The 55 free-energy barriers to desorption from metals were 22% off, mostly too high, which passes, but is no better than guessing one value for all (rev-vdW-DF2 was 30% off, mostly too low, and misses). Without Au and Ag r²SCAN+rVV10's error is 32%, which would miss. The 31 on bare oxides and graphite were 18% off, which passes (rev-vdW-DF2 was 29% off, and misses). The 20 prefactors of desorption were 1.5 decades off, mostly too high, which only just passes, but is no better than guessing one value for all. The 16 free-energy barriers to a first reaction on metals were 26% off, mostly too low, which misses (rev-vdW-DF2 was 26% off, mostly too low, and misses). The 14 free-energy barriers to a layer's decomposition on metals were 51% off, mostly too high, which misses, and is no better than guessing one value for all (rev-vdW-DF2 was 50% off, and misses). The worst was four times too high, in a perfect layer that left its fragments no free site, and 3 more layers gave no value. The 10 chances that a precursor reacts at a collision were 4.2 decades off, too high in 8, which misses, and is no better than guessing one value for all (rev-vdW-DF2 was 4.0 decades off, too high in 8, and misses). About half of those references are our estimates from the dose that saturates a face, whereas the calculation is for its best site. The 12 chances that H₂ or CH₄ reacts at a collision with a metal were 1.6 decades off, too high in 12, which passes (rev-vdW-DF2 was 1.0 decades off, too high in 10, and passes). The 43 full layers' densities were 27% off, which misses. On metals the outcome was right for 42 of 43 molecules that react on heating, and 18 of 27 that leave whole, which misses. Another 5 of its slowest cases hadn't ended. No rate was checked for a precursor of Mo, Ru or Hf, on a native oxide, or for any precursor on a layer.", "In r²SCAN+rVV10, 39 bound states moved by 0.02 eV on average (1% of the binding), and by 0.2 eV at most. The tops of 34 fastest reactions moved by 0.11 eV (11% of the barrier): four were lower by 0.1 to 0.5 eV, and three were higher, the worst by 0.8 and 1.2 eV. Once a slower reaction's top fell by 0.5 eV, which made it the fastest. Both searches share their potentials and their rules for sites, so they can miss the same path.", "Outside the rates, energies are electronic ones, extrapolated to no smearing, with no zero-point, thermal or entropy terms and no spin–orbit coupling. They hold for this slab and coverage, and the slab's size wasn't varied for this case.", "The face is one ideal slab, without steps, defects or impurities other than any that its description names, and it carries one such molecule in each cell.", "These are calculated steps on ideal slabs, and no forecast of whether or where a film grows, even where the methods agree. A rule that we built on such steps called 22 of 50 published cases of selective deposition rightly (44%), where always saying “no selectivity” gets 25.", "The SiOCH slab may not be in its lowest form. "], "doubts": ["This is one patch of 1.5 nm² of one glass, whose sites differ from each other and from other patches'. It has strained small rings, and hollows about 5 Å deep. Its methyls are all on top, where a real low-k film also has them inside, and often pores."], "binding": {"value": {"quantity": "adsorption energy, which is negative where it binds. With its sign turned it's the barrier to desorption, if none lies in the way of adsorption", "eV": {"r²SCAN+rVV10": -0.08, "HSE06-D3(BJ)": -0.12, "optB88-vdW": -0.15, "rev-vdW-DF2": -0.11, "ωB97M-V": -0.1}, "agreement": "The slab's 5 methods with dispersion agree on the sign, and span 0.07 eV, about a value near zero."}, "held_by": "no bond or hydrogen bond, going by distances", "shortest_distances_Å": {"its H to the face's O": 2.9}, "states": {"the surface alone": {"bonded_neighbours_Å": {"Si74": "O77 1.61, O78 1.65, O63 1.66, C94 1.83", "O77": "Si69 1.61, Si74 1.61"}, "bader_charges_e": {"Si74": 3.25, "O77": -1.68}, "gap_eV": {"r²SCAN+rVV10": 2.35, "HSE06-D3(BJ)": 3.37}, "band_edges_from_the_vacuum_eV": {"r²SCAN+rVV10": {"highest_filled": -8.09, "lowest_empty": -5.74}, "HSE06-D3(BJ)": {"highest_filled": -8.89, "lowest_empty": -5.52}}, "dipole_e_Å": -0.44}, "the free molecule": {"bonded_neighbours_Å": {"H115": "H116 0.74", "H116": "H115 0.74"}, "bader_charges_e": {"H115": 0.0, "H116": 0.0}, "homo_lumo_gap_eV": {"r²SCAN+rVV10": 10.91, "HSE06-D3(BJ)": 11.49}}, "the bound molecule": {"bonded_neighbours_Å": {"Si74": "O77 1.61, O78 1.65, O63 1.66, C94 1.83", "O77": "Si69 1.61, Si74 1.61", "H115": "H116 0.74", "H116": "H115 0.74"}, "bader_charges_e": {"Si74": 3.25, "O77": -1.68, "H115": -0.01, "H116": 0.01, "sum over the atoms from the gas": 0.0}, "gap_eV": {"r²SCAN+rVV10": 2.35, "HSE06-D3(BJ)": 3.39}, "dipole_e_Å": -0.46}}, "vibrations": {"method": "r²SCAN+rVV10, harmonic, with imaginary wavenumbers written as negative", "moving_atoms": "H2", "zero_point_energy_less_the_reactants_eV": 0.04, "wavenumbers_per_cm": [4385, 231, 181, 156, 98, 77]}, "positions_Å": "O63 19.11 2.76 13.53; Si69 18.19 -0.80 14.41; Si74 19.39 1.89 14.91; O77 18.26 0.73 14.92; O78 20.80 1.03 14.86; C94 19.24 2.79 16.50; H115 15.95 3.21 14.40; H116 15.99 2.52 14.69"}, "reactions": [{"sort": "transfer of its hydrogen to the fragment's F", "equation": "MoF₅* + H₂ → MoHF₄* + HF", "reacting_bonds": {"where_the_path's_search_began": "at the grafted Mo, with the molecule's hydrogen going straight to the F", "bonds_to_form": ["H116–F111", "Mo109–H115"], "bonds_to_break": ["H115–H116"], "bonds_free_to_break_or_stay": ["Mo109–F111"]}, "outcome": "One saddle was found on the path.", "values": [{"quantity": "barrier, from the bound molecule to the highest saddle", "eV": {"r²SCAN+rVV10": 1.56, "HSE06-D3(BJ)": 1.62, "optB88-vdW": 1.71, "rev-vdW-DF2": 1.61, "ωB97M-V": 1.67}, "agreement": "The slab's 5 methods with dispersion span 0.15 eV, or 10% of r²SCAN+rVV10's value."}, {"quantity": "energy of the highest saddle, from the reactants apart", "eV": {"r²SCAN+rVV10": 1.48, "HSE06-D3(BJ)": 1.5, "optB88-vdW": 1.56, "rev-vdW-DF2": 1.5, "ωB97M-V": 1.57}, "agreement": "The slab's 5 methods with dispersion agree on the sign, and span 0.09 eV, or 6% of r²SCAN+rVV10's value."}, {"quantity": "reaction energy with all the products on the surface, from the reactants apart", "eV": {"r²SCAN+rVV10": 0.78, "HSE06-D3(BJ)": 0.63, "optB88-vdW": 0.92, "rev-vdW-DF2": 0.89, "ωB97M-V": 0.51}, "agreement": "The slab's 5 methods with dispersion agree on the sign, and span 0.41 eV, or 53% of r²SCAN+rVV10's value."}, {"quantity": "reaction energy with the by-product in the gas, from the reactants apart", "eV": {"r²SCAN+rVV10": 1.38, "HSE06-D3(BJ)": 0.99, "optB88-vdW": 1.44, "rev-vdW-DF2": 1.36, "ωB97M-V": 1.03}, "agreement": "The slab's 5 methods with dispersion agree on the sign, and span 0.45 eV, or 33% of r²SCAN+rVV10's value."}, {"quantity": "desorption energy of the by-product, which includes the surface's relaxation afterwards, with no barrier searched for", "eV": {"r²SCAN+rVV10": 0.6, "HSE06-D3(BJ)": 0.36, "optB88-vdW": 0.53, "rev-vdW-DF2": 0.47, "ωB97M-V": 0.51}, "agreement": "The slab's 5 methods with dispersion agree on the sign, and span 0.24 eV, or 40% of r²SCAN+rVV10's value."}], "notes": ["HSE06-D3(BJ)'s values are less sure, since the program warned of the path's end (dispersion reference change)."], "states": [{"state": "the path's start", "is": "a minimum", "energy_eV": -0.04, "lengths_Å": {"H116–F111": 3.16, "Mo109–H115": 4.37, "H115–H116": 0.74, "Mo109–F111": 1.85}}, {"state": "the saddle", "is": "a saddle", "energy_eV": 1.48, "lengths_Å": {"H116–F111": 1.21, "Mo109–H115": 1.89, "H115–H116": 0.95, "Mo109–F111": 2.17}, "angles_deg": {"H115–H116–F111": 148, "Mo109–F111–H116": 67, "H116–H115–Mo109": 84, "F111–Mo109–H115": 61}, "imaginary_wavenumber_per_cm": 711, "bonded_neighbours_Å": {"Mo109": "O106 1.82, F112 1.83, F114 1.84, F110 1.84, F113 1.88, F111 2.17, H115 1.89, H116 2.03", "F111": "H116 1.21, Mo109 2.17", "H115": "H116 0.95, Mo109 1.89", "H116": "H115 0.95, F111 1.21, Mo109 2.03"}, "bader_charges_e": {"Mo109": 3.04, "F111": -0.64, "H115": -0.27, "H116": 0.45}, "gap_eV": {"r²SCAN+rVV10": 2.83, "HSE06-D3(BJ)": 3.93}, "dipole_e_Å": -0.64}, {"state": "the path's end", "is": "a minimum", "energy_eV": 0.78, "lengths_Å": {"H116–F111": 0.96, "Mo109–H115": 1.67, "H115–H116": 2.45, "Mo109–F111": 2.59}, "bonded_neighbours_Å": {"Mo109": "H115 1.67, F112 1.84, F114 1.85, F110 1.85, F113 1.88, O106 1.85", "F111": "H116 0.96", "H115": "Mo109 1.67", "H116": "F111 0.96"}, "bader_charges_e": {"Mo109": 2.89, "F111": -0.75, "H115": -0.19, "H116": 0.74}, "gap_eV": {"r²SCAN+rVV10": 3.13, "HSE06-D3(BJ)": 4.31}, "dipole_e_Å": -0.63}, {"state": "the surface after the step", "is": "a minimum", "lengths_Å": {"Mo109–H115": 1.67}, "bonded_neighbours_Å": {"Mo109": "H115 1.67, O106 1.84, F114 1.85, F112 1.85, F110 1.85, F113 1.85", "H115": "Mo109 1.67"}, "bader_charges_e": {"Mo109": 2.86, "H115": -0.18}, "gap_eV": {"r²SCAN+rVV10": 2.86, "HSE06-D3(BJ)": 4.02}, "band_edges_from_the_vacuum_eV": {"r²SCAN+rVV10": {"highest_filled": -8.07, "lowest_empty": -5.22}, "HSE06-D3(BJ)": {"highest_filled": -8.91, "lowest_empty": -4.9}}, "dipole_e_Å": -0.45}, {"state": "the leaving gas", "is": "a molecule of HF", "lengths_Å": {"H116–F111": 0.92}, "bonded_neighbours_Å": {"F111": "H116 0.92", "H116": "F111 0.92"}, "bader_charges_e": {"F111": -0.72, "H116": 0.72}, "homo_lumo_gap_eV": {"r²SCAN+rVV10": 9.74, "HSE06-D3(BJ)": 10.74}}], "vibrations_at_its_top": {"method": "r²SCAN+rVV10, harmonic, with imaginary wavenumbers written as negative", "moving_atoms": "H2F2Mo", "zero_point_energy_less_the_reactants_eV": 0.13, "wavenumbers_per_cm": [2108, 1730, 1142, 1107, 648, 624, 531, 418, 381, 293, 262, 175, 170, 157, -698]}, "positions_Å": {"the saddle": "Mo109 12.22 0.19 17.14; F111 10.62 -1.29 17.11; H115 12.36 -1.29 15.98; H116 11.53 -1.55 16.36", "the surface after the step": "O106 11.18 0.86 15.81; Mo109 12.68 0.37 16.74; F110 13.08 2.16 16.97; F112 13.13 -1.32 17.37; F113 14.46 0.38 16.21; F114 11.65 0.31 18.27; H115 12.70 -0.58 15.36"}}], "rates": {"about": "Rates are by transition-state theory, from each named method's energies on r²SCAN+rVV10's structures, with a value for each temperature. The spread is the range of the methods' logarithms. rev-vdW-DF2 and optB88-vdW are close kin, so their agreement shows little. Gases are ideal, with their translation, rigid rotation, symmetry number and spin. Calculated vibrations are r²SCAN+rVV10's harmonic ones, of the whole molecule and of the surface's light atoms that it engages. A small imaginary one counts as real, and any under 50 cm⁻¹ is raised to that. Every site is taken to cover 0.2 nm², to match the calculated one, to ignore its neighbours and to trap each molecule that strikes it while it's empty. Desorption follows from that by detailed balance. “At once” marks a constant over kT/h, about 10¹³ s⁻¹, where this theory fails and no spread is given. A reaction's rate is how fast an unreacted site is converted for good, if that were its only reaction. A product can fall back until its by-product leaves, or until a further step uses it up, which is assumed to take a second. Only the time that a site spends unreacted is counted, so a rate can exceed that step's. The rate includes the wait for a molecule, so it can't exceed the collisions, and methods that all reach that limit may still differ on the barrier. Tunnelling, other conformers and a weakly bound molecule's free gliding are left out, so the spread isn't the whole error. These are single steps on an ideal face, and not rates of growth.", "celsius": [150, 250, 350, 450], "gas_pressure_Pa": 10, "log10_collisions_with_a_site_per_second": [5.3, 5.2, 5.2, 5.1], "the_whole_molecule": {"vibrations": "calculated", "entropy_of_adsorption_J_per_mol_K_at_250_C_and_1_bar": -64, "desorption": {"log10_prefactor_per_second_at_250_C": 12.4, "arrhenius_activation_energy_eV_at_250_C": {"rev-vdW-DF2": 0.02, "optB88-vdW": 0.06, "HSE06-D3(BJ)": 0.03, "ωB97M-V": 0.01}, "log10_rate_constant_per_second": {"r²SCAN+rVV10": [12.4, 12.4, 12.4, 12.4], "rev-vdW-DF2": [12.1, 12.2, 12.2, 12.2], "optB88-vdW": [11.7, 11.8, 11.9, 11.9], "HSE06-D3(BJ)": [12.0, 12.1, 12.1, 12.1], "ωB97M-V": [12.2, 12.2, 12.2, 12.2], "spread": [0.7, 0.6, 0.5, 0.5]}}, "log10_share_of_sites_taken_if_it_did_not_react": {"r²SCAN+rVV10": [-7.2, -7.2, -7.2, -7.2], "rev-vdW-DF2": [-6.9, -7.0, -7.0, -7.1], "optB88-vdW": [-6.4, -6.6, -6.7, -6.8], "HSE06-D3(BJ)": [-6.7, -6.9, -6.9, -7.0], "ωB97M-V": [-6.9, -7.0, -7.1, -7.1], "spread": [0.8, 0.6, 0.5, 0.4]}}, "reactions": [{"equation": "MoF₅* + H₂ → MoHF₄* + HF", "vibrations": "calculated", "over_its_transition_state_from_the_bound_molecule": {"log10_prefactor_per_second_at_250_C": 9.6, "arrhenius_activation_energy_eV_at_250_C": {"r²SCAN+rVV10": 1.55, "rev-vdW-DF2": 1.6, "optB88-vdW": 1.7, "HSE06-D3(BJ)": 1.61, "ωB97M-V": 1.66}, "log10_rate_constant_per_second": {"r²SCAN+rVV10": [-8.9, -5.3, -3.0, -1.2], "rev-vdW-DF2": [-9.5, -5.8, -3.4, -1.6], "optB88-vdW": [-10.7, -6.8, -4.2, -2.3], "HSE06-D3(BJ)": [-9.6, -5.9, -3.5, -1.7], "ωB97M-V": [-10.2, -6.4, -3.9, -2.0], "spread": [1.8, 1.5, 1.2, 1.1]}}, "log10_reverse_rate_constant_per_second": {"r²SCAN+rVV10": [5.4, 6.8, 7.7, 8.4], "rev-vdW-DF2": [6.4, 7.6, 8.4, 9.0], "optB88-vdW": [6.0, 7.3, 8.1, 8.8], "HSE06-D3(BJ)": [3.4, 5.1, 6.3, 7.2], "ωB97M-V": [1.2, 3.4, 4.8, 5.9], "spread": [5.2, 4.2, 3.6, 3.1]}, "desorption_of_its_by_product": {"log10_prefactor_per_second_at_250_C": 15.9, "arrhenius_activation_energy_eV_at_250_C": {"r²SCAN+rVV10": 0.52, "rev-vdW-DF2": 0.39, "optB88-vdW": 0.45, "ωB97M-V": 0.43}, "log10_rate_constant_per_second": {"r²SCAN+rVV10": [9.7, 10.9, 11.7, 12.2], "rev-vdW-DF2": [11.2, 12.1, 12.7, 13.1], "optB88-vdW": [10.5, 11.5, 12.2, 12.7], "HSE06-D3(BJ)": [12.5, "at once", "at once", "at once"], "ωB97M-V": [10.7, 11.7, 12.3, 12.8], "spread": [2.8, null, null, null]}}, "log10_chance_that_a_colliding_molecule_reacts_before_it_leaves": {"r²SCAN+rVV10": [-21.3, -17.8, -15.4, -13.6], "rev-vdW-DF2": [-21.6, -18.0, -15.6, -13.8], "optB88-vdW": [-22.3, -18.6, -16.1, -14.2], "HSE06-D3(BJ)": [-21.6, -18.0, -15.6, -13.8], "ωB97M-V": [-22.4, -18.6, -16.1, -14.2], "spread": [1.1, 0.8, 0.7, 0.6]}, "log10_rate_per_site_per_second": {"r²SCAN+rVV10": [-16.1, -12.6, -10.2, -8.5], "rev-vdW-DF2": [-16.3, -12.8, -10.4, -8.7], "optB88-vdW": [-17.1, -13.4, -10.9, -9.1], "HSE06-D3(BJ)": [-16.3, -12.8, -10.4, -8.6], "ωB97M-V": [-17.1, -13.4, -10.9, -9.1], "spread": [1.0, 0.8, 0.7, 0.6]}}]}, "notes_on_the_results": {"doubts": ["The fragment is taken as given. By r²SCAN+rVV10 at 250 °C and 10 Pa it forms at 10^-3.1 s⁻¹ for each site."]}, "run_times": ["r²SCAN+rVV10 relaxation, with the learned potential PET-MAD choosing the steps, 6 runs (114 to 116 atoms): 61 to 179 s each on 16 vCPUs (AMD EPYC, Intel Xeon).", "r²SCAN+rVV10 single point, with a search for lower electronic states, 9 runs (114 to 116 atoms): 56 to 537 s each on 16 vCPUs (AMD EPYC, Intel Xeon).", "r²SCAN+rVV10 relaxation of a molecule in the DFT code, with the learned potential PET-MAD choosing the steps, 2 runs (2 atoms): 9 to 11 s each on 8 vCPUs (AMD EPYC).", "r²SCAN+rVV10 single point of a molecule in the DFT code, with a search for lower electronic states, 2 runs (2 atoms): 11 to 14 s each on 8 vCPUs (AMD EPYC).", "search for the step's paths with the learned potential PET-MAD and D3(BJ) (116 atoms): 2,687 s on 16 vCPUs (AMD EPYC).", "first guesses at the step's saddles with the learned potential PET-MAD and D3(BJ) (116 atoms): 484 s on 16 vCPUs (AMD EPYC).", "searches for saddles and their ends with a learned potential, and not DFT, 3 runs (116 atoms): 11 to 56 s each on one shared H100.", "turning groups about their bonds, with no energies: 2 s on 4 vCPUs (Intel Xeon).", "checks of the proposed structures with the learned potential PET-MAD and D3(BJ) (116 atoms): 204 s on 8 vCPUs (Intel Xeon).", "r²SCAN+rVV10 search for saddles and their ends in the DFT code, with the learned potential PET-MAD choosing the steps (116 atoms): 1,096 s on 32 vCPUs (AMD EPYC).", "anneals by molecular dynamics, and relaxations with a learned potential, and not DFT (114 atoms): 47 s on one shared H100.", "rev-vdW-DF2 single point of a molecule in the DFT code, with a search for lower electronic states, 2 runs (2 atoms): 10 to 11 s each on 8 vCPUs (AMD EPYC).", "optB88-vdW single point of a molecule in the DFT code, with a search for lower electronic states, 2 runs (2 atoms): 9 to 10 s each on 8 vCPUs (AMD EPYC).", "HSE06-D3(BJ) single point of a molecule in the DFT code, with a search for lower electronic states, 2 runs (2 atoms): 10 to 13 s each on 8 vCPUs (AMD EPYC).", "ωB97M-V single point of a molecule in the DFT code, with a search for lower electronic states, 2 runs (2 atoms): 29 to 33 s each on 8 vCPUs (AMD EPYC).", "rev-vdW-DF2 single point, with a search for lower electronic states (114 atoms): 46 s on 16 vCPUs (Intel Xeon).", "optB88-vdW single point, with a search for lower electronic states (114 atoms): 39 s on 16 vCPUs (AMD EPYC).", "HSE06-D3(BJ) single point, with a search for lower electronic states (114 atoms): 15 s on one H100.", "ωB97M-V single point, with a search for lower electronic states (114 atoms): 28 s on one H100.", "rev-vdW-DF2 single points on 4 structures in the DFT code, with a search for lower electronic states (116 atoms): 886 s on 16 vCPUs (Intel Xeon).", "optB88-vdW single points on 4 structures in the DFT code, with a search for lower electronic states (116 atoms): 256 s on 16 vCPUs (Intel Xeon).", "HSE06-D3(BJ) single points on 4 structures in the DFT code, with a search for lower electronic states (116 atoms): 56 s on one H100.", "ωB97M-V single points on 4 structures in the DFT code, with a search for lower electronic states (116 atoms): 125 s on one H100.", "r²SCAN+rVV10 force constants by finite differences in the DFT code, 7 runs (114 to 116 atoms): 381 to 1,017 s each on 16 vCPUs (AMD EPYC, Intel Xeon).", "r²SCAN+rVV10 force constants by finite differences in the DFT code, 2 runs (2 atoms): 23 to 26 s each on 8 vCPUs (AMD EPYC)."]}